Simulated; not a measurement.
{"formula": "ZrPt", "space_group": "Cmcm", "property": "relaxed structure and ground state", "method": {"name": "LDA", "program": "dft", "in_general": "The crystal is relaxed with density functional theory in a plane-wave PAW code, using LDA, the local density approximation, with spin. DFT starts from a learned potential's guess (PET-MAD or PET-OMat) where that lies near the starting structure, and from the starting structure too where the guess goes far. A few collinear magnetic orders are tried wherever a moment survives, and the relaxation keeps the starting symmetry unless such an order lowers it. All this is at 0 K, for perfectly ordered crystals, without zero-point energy, spin–orbit coupling, a Hubbard U or long-range dispersion forces.", "caveats": ["Its PAW files were made for PBE, and in tests two programs' LDA formation energies typically differed by 0.01 eV per atom, and by 0.02 in oxides."]}, "values": {"volume_Å3_per_atom": 18.32, "density_g_per_cm3": 12.98, "formation_energy_eV_per_atom": -1.109, "band_gap_eV": 0.0, "magnetic_order": "none"}, "structure": {"cell": {"a": 3.38, "b": 10.234, "c": 4.236}, "sites": [["Zr", "4c", 0, 0.1415, 0.25], ["Pt", "4c", 0, 0.4083, 0.25]], "relaxed_in": "LDA", "starting_structure": "a calculated one from the Materials Project", "before_relaxation": {"space_group": "Cmcm", "cell": {"a": 3.433, "b": 10.407, "c": 4.282}, "sites": [["Zr", "4c", 0, 0.1413, 0.25], ["Pt", "4c", 0, 0.4077, 0.25]]}}, "notes_on_the_results": {"notes": ["Relaxed ZrPt: space group Cmcm, 4 atoms in the primitive cell, 18.32 Å³ per atom, 12.98 g/cm³", "Neighbours: Zr has 7 Pt (1 at 2.73, 4 at 2.76 and 2 at 2.92 Å) and 8 Zr (2 at 3.38, 4 at 3.50 and 2 at 3.59 Å). Pt has 7 Zr (1 at 2.73, 4 at 2.76 and 2 at 2.92 Å) and 2 Pt at 2.83 Å.", "Formation energy: −1.109 eV per atom, from ω-Zr (space group P6/mmm; LDA puts this form 15 meV per atom lower than hcp Zr) and fcc Pt (space group Fm-3m).", "Magnetism: no moments. No lower state came from starting with parallel spins.", "Band gap (LDA): none, so it is a metal. The density of states at the Fermi level, averaged over about 0.1 eV, is 0.39 per eV per atom."]}, "run_times": {"this_calculation": ["LDA single point, 4 runs (4 atoms): from 3 s (480 k-points, light settings) to 5 s (480 k-points, spin-polarised, light settings) on 4 vCPUs, summing to 18 s.", "LDA relaxation (4 atoms, 540 k-points, 7 steps): 8 s on 4 vCPUs (AMD EPYC).", "LDA relaxation (4 atoms, 3,000 k-points, 6 steps): 9 s on 16 vCPUs (AMD EPYC).", "LDA single point with band energies (4 atoms, 576 k-points, bands at 490 k-points): 12 s on 4 vCPUs (AMD EPYC).", "Together these used 4.9 vCPU-minutes."]}}